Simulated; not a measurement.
{"formula": "RbTlHfS3", "space_group": "P2_1/m", "property": "effective masses", "method": {"name": "r²SCAN+rVV10 without spin–orbit coupling or phonons, as the bare bands' conductivity masses, averaged over each edge's carriers at 300 K", "program": "The DFT code and BoltzTraP2 26.3.1", "known_error": "In our tests against HSE06 with spin–orbit coupling, r²SCAN's mean masses were 8% off for the electrons of 12 semiconductors and 13% off for the holes of nine, which were mostly too light."}, "notes": ["A carrier's mass is the harmonic mean over directions.", "The distance to the next band is the least at one k-point, among the states within 0.1 eV of the edge.", "Spin–orbit coupling on its heavy atoms can change the masses markedly.", "Coordinates of k are in the reciprocal axes of the conventional cell.", "The remaining notes are on the crystal's structure and ground state.", "The gap in r²SCAN+rVV10 is typically 20 to 30% too narrow, by our tests."], "values": {"electron_mass_mₑ": 0.93, "electron_masses_by_direction_mₑ": {"along b": 0.36, "at 4° from c": 3.3, "at 4° from the normal to the bc plane": 8.5}, "electron_density_of_states_mass_mₑ": 2.2, "effective_density_of_conduction_states_at_300_K_per_cm3": 8.4e+19, "conduction_bottom_at": "near k = (0.23, 0, −0.01)", "distance_to_the_next_conduction_band_eV": 0.17, "hole_mass_mₑ": 0.69, "hole_masses_by_direction_mₑ": {"at 4° from a": 0.26, "along b": 2.7, "at 4° from the normal to the ab plane": 6.0}, "hole_density_of_states_mass_mₑ": 1.8, "effective_density_of_valence_states_at_300_K_per_cm3": 6e+19, "valence_top_at": "zone-boundary point k = (0.5, 0, 0)", "distance_to_the_next_valence_band_eV": 0.11}, "structure": {"cell": {"a": 7.972, "b": 3.778, "c": 10.394, "beta": 97.26}, "sites": [["Rb", "2e", 0.2444, 0.25, 0.4684], ["Tl", "2e", 0.962, 0.25, 0.8535], ["Hf", "2e", 0.5875, 0.25, 0.1639], ["S", "2e", 0.32, 0.25, 0.9831], ["S", "2e", 0.5453, 0.25, 0.718], ["S", "2e", 0.8627, 0.25, 0.2988]], "relaxed_in": "r²SCAN+rVV10", "starting_structure": "a calculated one from the Open Quantum Materials Database"}, "ground_state": {"method": "r²SCAN+rVV10", "program": "dft", "energy_above_hull_meV_per_atom": 4, "magnetic_order": "none"}, "run_times": {"this_property": ["r²SCAN+rVV10 single point with band energies, 6 runs (12 atoms, 30 k-points): from 7 s (bands at 52 k-points) to 21 s (bands at 320 k-points) on 16 vCPUs (Intel Xeon), summing to 92 s.", "r²SCAN+rVV10 single point with band energies (12 atoms, 30 k-points, bands at 2 k-points): 9 s on 4 vCPUs (Intel Xeon).", "BoltzTraP2, band interpolation and Boltzmann transport (12 atoms, 5 bands, 768 irreducible k-points): 29 s on 4 vCPUs (Intel Xeon).", "Together these used 27 vCPU-minutes."]}}